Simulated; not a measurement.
{"formula": "CaLa2PdO6", "space_group": "P2_1/c", "property": "relaxed structure and formation energy", "method": {"name": "r²SCAN", "program": "dft", "known_error": "On oxides and halides in our tests, it missed measured formation enthalpies by 0.07 eV per atom and volumes by 1% on average. Its competing phases and elements may have used one too. Put on one zero, their energies agreed within 0.13 meV per atom in nine of ten, but about one magnetic run in fifty ended in another state."}, "notes": ["A learned potential took the relaxation's first steps, and DFT finished it. No distortion of lower symmetry was looked for, except any that an order of spins or orbitals brings, so the crystal may be unstable against one.", "The hull is built from a list of measured and predicted phases of these elements, in the same method. Most of those were relaxed by a learned potential and then loosely by DFT, which in a few left the potential's cell as it was.", "In our tests the cohesive energies of 22 transition metals missed by 0.4 eV per atom on average, and a compound carries its elements' errors in proportion.", "A label such as O1 counts that element's sites, in the structure's order.", "Our list of phases has no other structure of this formula, so none was compared.", "In our tests on compounds of Rh, Ir, Pd, Pt or Au with oxygen or a halogen, the gap in r²SCAN was typically 30 to 50% narrower than HSE06's, which may itself be too wide."], "values": {"formation_energy_eV_per_atom": -2.725, "energy_above_hull_meV_per_atom": 0, "cohesive_energy_eV_per_atom": 5.83, "band_gap_eV": 2.28, "gap_is_direct": true, "least_direct_gap_eV": 2.28, "density_g_per_cm3": 6.32, "volume_Å3_per_atom": 13.67, "magnetic_order": "none", "dimensions_of_bonding": 3, "is_polar": false, "nearest_neighbours_Å": {"Pd–O": 2.01, "Ca–O": 2.26, "La–O": 2.4}, "neighbours": {"Ca": "6 O (4 at 2.26 and 2 at 2.28 Å) [CaO₆ octahedron, angles 87 to 93°]", "La": "8 O at 2.40 to 2.92 Å [1 more O at 3.40 Å]", "Pd": "6 O (4 at 2.01 and 2 at 2.02 Å) [PdO₆ octahedron]", "O1": "1 Pd at 2.01 Å, 1 Ca at 2.26 Å and 2 La at 2.40 and 2.49 Å", "O2": "1 Pd at 2.01 Å, 1 Ca at 2.26 Å and 3 La (1 at 2.42, 1 at 2.71 and 1 at 2.89 Å)", "O3": "1 Pd at 2.02 Å, 1 Ca at 2.28 Å and 3 La (1 at 2.43, 1 at 2.66 and 1 at 2.92 Å)"}, "shortest_distances_of_other_pairs_Å": {"Ca–La": 3.32, "La–Pd": 3.33, "La–La": 3.98}, "lowest_mixture_of_other_formulas": [{"formula": "La2O2(O2)", "space_group": "C2/m", "share_of_atoms": 0.4, "formation_energy_eV_per_atom": -3.141, "structure_is_by_analogy": true}, {"formula": "La2Pd2O5", "space_group": "P4_2/m", "share_of_atoms": 0.3, "formation_energy_eV_per_atom": -2.401, "structure_is_from": "the Materials Project"}, {"formula": "Ca4PdO6", "space_group": "R-3c", "share_of_atoms": 0.183, "formation_energy_eV_per_atom": -2.54, "structure_is_from": "the Materials Project"}, {"formula": "Ca2PdO4", "space_group": "Pbam", "share_of_atoms": 0.117, "formation_energy_eV_per_atom": -2.14, "structure_is_from": "OQMD"}], "energy_above_that_mixture_meV_per_atom": -33}, "structure": {"cell": {"a": 5.681, "b": 5.91, "c": 9.891, "beta": 124.59}, "sites": [["Ca", "2a", 0, 0, 0], ["La", "4e", 0.2649, 0.0558, 0.749], ["Pd", "2d", 0.5, 0, 0.5], ["O", "4e", 0.1606, 0.0402, 0.267], ["O", "4e", 0.266, 0.6868, 0.0523], ["O", "4e", 0.379, 0.2171, 0.06]], "relaxed_in": "r²SCAN", "before_relaxation": {"source": "a calculated one from the Alexandria database", "space_group": "P2_1/c", "cell": {"a": 5.715, "b": 5.982, "c": 9.966, "beta": 124.47}, "sites": [["Ca", "2a", 0, 0, 0], ["La", "4e", 0.2659, 0.058, 0.7481], ["Pd", "2d", 0.5, 0, 0.5], ["O", "4e", 0.153, 0.0476, 0.2669], ["O", "4e", 0.2653, 0.6862, 0.0546], ["O", "4e", 0.3848, 0.2155, 0.065]]}}, "notes_on_the_results": {"notes": ["Through its 6 O, Ca shares faces with 2 La, edges with 4 La, and corners with 2 La and 6 Pd. Through its 8 O, La shares faces with 1 Ca and 1 Pd, edges with 2 Ca, 4 La and 2 Pd, and corners with 1 Ca, 6 La and 1 Pd. Through its 6 O, Pd shares faces with 2 La, edges with 4 La, and corners with 6 Ca and 2 La.", "The formation energy is relative to fcc Ca, double hcp La, fcc Pd (ferromagnetic in r²SCAN, unlike the real metal; the moments lower that metal by about 10 meV per Pd atom) and O₂ molecules.", "The relaxed crystal is itself among the listed phases, one from Alexandria.", "No moments survive from a start with parallel spins.", "The band gap is direct, at the zone-boundary point k = (0.5, 0.5, −0.5). The valence bands are as high at a point near k = (0.39, 0.38, −0.3), to within 0.01 eV. Here k is in the reciprocal axes of the conventional cell."]}, "run_times": {"relaxation_and_ground_state": ["The learned potential PET-MAD, first guess at the structure, which DFT may not use (20 atoms): 10 s on 4 vCPUs (Intel Xeon).", "r²SCAN single point (20 atoms, 36 k-points, spin-polarised): 24 s on 4 vCPUs (AMD EPYC).", "r²SCAN single point (20 atoms, 150 k-points): 12 s on 16 vCPUs (AMD EPYC).", "r²SCAN relaxation (20 atoms, 36 k-points, 5 steps): 10 s on 16 vCPUs (AMD EPYC).", "r²SCAN single point with band energies, 2 runs (20 atoms, 36 k-points): 9 s (bands at 37 k-points) and 23 s (bands at 96 k-points) on 16 vCPUs.", "r²SCAN single point with band energies (20 atoms, 36 k-points, bands at 25 k-points): 22 s on 4 vCPUs (AMD EPYC).", "Together these used 18 vCPU-minutes."]}}